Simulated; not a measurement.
{"series": "Permittivity and gap: perovskite SrHfO₃ with 1 M for Hf and 1 N for O in 8 formula units, in the lowest arrangement found, stress-free", "what_changes": "M", "about": "These values are gathered from the members' own records, and the series may have further members that aren't given here. A pair of members is compared in the methods that have both. The methods disagree on it if two put it in opposite orders, each by more than any stated margin, and it's otherwise too close to tell if one is within that margin. Signs are counted likewise. A percentage is null where the mean size is within the margin. Agreement between methods doesn't show that they're right.", "quantities": [{"quantity": "1000 over the mean static permittivity", "methods_and_checks": ["DFT in VASP at 0 K, in small ordered cells, from structures that the learned potential PET-MAD proposed. Each functional has its own relaxations. A ferroelectric cell's permittivity is that of one frozen domain. So a dopant or strain that makes it more polar can lower it here, and yet raise it at room temperature, by bringing the Curie point nearer. No such permittivity has a check against measurements. Of the checks against measurements that bear on such cells, r²SCAN+rVV10 passed 2 and missed 1, as the members' records say. It missed the check of changes with doping and alloying. A doped cell is one arrangement in one shape of cell, either of which can decide the sign of a change."], "members": [{"member": "Nb", "note": "By formal charges, its ions' shifts give a polarisation in µC/cm² of 4.6 in r²SCAN+rVV10, 4.4 in PBEsol and 4 in the LDA. Its own record lists a doubt.", "r²SCAN+rVV10": 32.3, "PBEsol": 29.5, "LDA": 31.9}, {"member": "Ta", "note": "By formal charges, its ions' shifts give a polarisation in µC/cm² of 3 in r²SCAN+rVV10, 2.8 in PBEsol and 2.6 in the LDA. Its own record lists a doubt.", "r²SCAN+rVV10": 32.5, "PBEsol": 29.8, "LDA": 32.2}], "agreement": {"margin": 0.4, "all methods": {"on_each_member's_sign": {"agree": 2, "disagree": 0}, "on_each_pair's_order": {"agree": 0, "disagree": 0, "too_close_to_tell": 1}}, "PBEsol against r²SCAN+rVV10": {"on_each_member's_sign": {"agree": 2, "disagree": 0}, "on_each_pair's_order": {"agree": 0, "disagree": 0, "too_close_to_tell": 1}, "mean_difference": -2.75, "mean_absolute_difference_as_percent_of_the_mean_size": 8.5, "mean_absolute_difference_in_changes_between_members_as_percent_of_their_mean_size": null}, "LDA against r²SCAN+rVV10": {"on_each_member's_sign": {"agree": 2, "disagree": 0}, "on_each_pair's_order": {"agree": 0, "disagree": 0, "too_close_to_tell": 1}, "mean_difference": -0.35, "mean_absolute_difference_as_percent_of_the_mean_size": 1.1, "mean_absolute_difference_in_changes_between_members_as_percent_of_their_mean_size": null}}}, {"quantity": "the permittivity between fields of ±1 MV/cm along the most polarisable axis", "methods_and_checks": ["DFT in VASP at 0 K, in small ordered cells, from structures that the learned potential PET-MAD proposed. Each functional has its own relaxations. For such cells it has no check against measurements. A doped cell is one arrangement in one shape of cell, either of which can decide the sign of a change."], "members": [{"member": "Nb", "note": "Its own record lists a doubt.", "r²SCAN+rVV10": 32.1, "PBEsol": 36.2, "LDA": 33.3}, {"member": "Ta", "note": "Its own record lists a doubt.", "r²SCAN+rVV10": 31.0, "PBEsol": 34.7, "LDA": 32.2}], "agreement": {"margin": 1.0, "all methods": {"on_each_member's_sign": {"agree": 2, "disagree": 0}, "on_each_pair's_order": {"agree": 1, "disagree": 0}}, "PBEsol against r²SCAN+rVV10": {"on_each_member's_sign": {"agree": 2, "disagree": 0}, "on_each_pair's_order": {"agree": 1, "disagree": 0}, "mean_difference": 3.9, "mean_absolute_difference_as_percent_of_the_mean_size": 12.4, "mean_absolute_difference_in_changes_between_members_as_percent_of_their_mean_size": 36.4}, "LDA against r²SCAN+rVV10": {"on_each_member's_sign": {"agree": 2, "disagree": 0}, "on_each_pair's_order": {"agree": 1, "disagree": 0}, "mean_difference": 1.2, "mean_absolute_difference_as_percent_of_the_mean_size": 3.8, "mean_absolute_difference_in_changes_between_members_as_percent_of_their_mean_size": 0.0}}}, {"quantity": "the gap, in eV", "methods_and_checks": ["DFT in VASP at 0 K, in small ordered cells, from structures that the learned potential PET-MAD proposed. Each functional has its own relaxations, but for the hybrids and any G₀W₀, which are on the r²SCAN+rVV10 structures. Of the checks against measurements that bear on such cells, HSE06 passed 1 and missed none, as the members' records say. A doped cell is one arrangement in one shape of cell, either of which can decide the sign of a change."], "members": [{"member": "Nb", "note": "Its own record lists a doubt.", "r²SCAN+rVV10": 3.27, "PBEsol": 2.78, "LDA": 2.71, "HSE06": 4.36, "dielectric-dependent hybrid": 4.78}, {"member": "Ta", "note": "Its own record lists a doubt.", "r²SCAN+rVV10": 3.59, "PBEsol": 3.06, "LDA": 2.97, "HSE06": 4.61, "dielectric-dependent hybrid": 5.07}], "agreement": {"margin": 0.02, "all methods": {"on_each_member's_sign": {"agree": 2, "disagree": 0}, "on_each_pair's_order": {"agree": 1, "disagree": 0}}, "PBEsol against r²SCAN+rVV10": {"on_each_member's_sign": {"agree": 2, "disagree": 0}, "on_each_pair's_order": {"agree": 1, "disagree": 0}, "mean_difference": -0.51, "mean_absolute_difference_as_percent_of_the_mean_size": 14.9, "mean_absolute_difference_in_changes_between_members_as_percent_of_their_mean_size": 12.5}, "LDA against r²SCAN+rVV10": {"on_each_member's_sign": {"agree": 2, "disagree": 0}, "on_each_pair's_order": {"agree": 1, "disagree": 0}, "mean_difference": -0.59, "mean_absolute_difference_as_percent_of_the_mean_size": 17.2, "mean_absolute_difference_in_changes_between_members_as_percent_of_their_mean_size": 18.7}, "HSE06 against r²SCAN+rVV10": {"on_each_member's_sign": {"agree": 2, "disagree": 0}, "on_each_pair's_order": {"agree": 1, "disagree": 0}, "mean_difference": 1.06, "mean_absolute_difference_as_percent_of_the_mean_size": 30.8, "mean_absolute_difference_in_changes_between_members_as_percent_of_their_mean_size": 21.9}, "dielectric-dependent hybrid against r²SCAN+rVV10": {"on_each_member's_sign": {"agree": 2, "disagree": 0}, "on_each_pair's_order": {"agree": 1, "disagree": 0}, "mean_difference": 1.5, "mean_absolute_difference_as_percent_of_the_mean_size": 43.6, "mean_absolute_difference_in_changes_between_members_as_percent_of_their_mean_size": 9.4}}}]}